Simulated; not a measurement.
{"series": "V on Cd's site in different crystals", "what_changes": "the host, in order of its band gap", "about": "These values are gathered from the members' own records, and the series may have further members that aren't given here. A pair of members is compared in the methods that have both. The methods disagree on it if two put it in opposite orders, each by more than any stated margin, and it's otherwise too close to tell if one is within that margin. Signs are counted likewise. A percentage is null where the mean size is within the margin. Agreement between methods doesn't show that they're right.", "quantities": [{"quantity": "the donor level, at which it stops being positive, in eV below the conduction-band bottom", "methods_and_checks": ["Each member is one guest atom in a supercell at one k-point, corrected for the cell's size, and usually by a larger cell in r²SCAN, which in narrow gaps has four. With VASP its structures were searched for in PBEsol and relaxed in r²SCAN, with rVV10 where that is named. The hybrids HSE06 and DD-RSH-CAM, in our DFT code, start mainly from those and from each other's, and r²SCAN's levels are set against HSE06's band edges, so the three aren't independent. Spin–orbit coupling is left out. Where an element has several sites, members may be on different ones. A value that isn't settled is left out, and the members' own records have further doubts. On 104 measured levels r²SCAN was 14% of the gap off on average, which passed our mark. It missed on 3d metals on a site and in Ge. On 105 measured levels HSE06 was 13% of the gap off on average, which passed our mark. It missed on 3d metals on a site, on interstitials and in Ge. On 98 measured levels DD-RSH-CAM was 16% of the gap off on average, which passed our mark. It missed on 3d metals on a site, on interstitials, in Ge, on single acceptors, on interstitial hydrogen and on 3d metals. The tests of the method as it's run here weren't blind: the calculation, and our rules for which values count, were refined after results on those cases had been seen, though nothing was fitted to them. In earlier blind tests against measurement, all three passed our mark on hydrogen and missed it on single donors, and r²SCAN passed it on 3d metals and missed it on single acceptors. A level in the gap is never negative, so the tally of signs says nothing here."], "members": [{"member": "CdSe (P6_3mc)", "r²SCAN+rVV10": 0.16, "HSE06": 0.32, "DD-RSH-CAM": 0.85}, {"member": "CdTe (F-43m)", "r²SCAN+rVV10": 0.69, "HSE06": 0.95, "DD-RSH-CAM": 1.51}, {"member": "CdS (F-43m)", "r²SCAN": 0.18, "HSE06": 0.33, "DD-RSH-CAM": 0.77}, {"member": "CdS (P6_3mc)", "r²SCAN+rVV10": 0.31, "HSE06": 0.44, "DD-RSH-CAM": 0.88}, {"member": "Mg3CdTe4 (P-43m)", "r²SCAN+rVV10": 1.55, "HSE06": 1.84, "DD-RSH-CAM": 2.6}], "agreement": {"margin": 0.05, "all methods": {"on_each_member's_sign": {"agree": 5, "disagree": 0}, "on_each_pair's_order": {"agree": 8, "disagree": 0, "too_close_to_tell": 2}}, "DD-RSH-CAM against HSE06": {"on_each_member's_sign": {"agree": 5, "disagree": 0}, "on_each_pair's_order": {"agree": 8, "disagree": 0, "too_close_to_tell": 2}, "mean_difference": 0.546, "mean_absolute_difference_as_percent_of_the_mean_size": 70.4, "mean_absolute_difference_in_changes_between_members_as_percent_of_their_mean_size": 20.8}, "r²SCAN+rVV10 against HSE06": {"on_each_member's_sign": {"agree": 4, "disagree": 0}, "on_each_pair's_order": {"agree": 6, "disagree": 0}, "mean_difference": -0.21, "mean_absolute_difference_as_percent_of_the_mean_size": 23.7, "mean_absolute_difference_in_changes_between_members_as_percent_of_their_mean_size": 11.4}}}, {"quantity": "formation energy from the elements at 0 K, with the Fermi level in mid-gap, in eV", "methods_and_checks": ["The guest comes from its element at 0 K, and any atom that it replaces returns to its own, so no compound limits their chemical potentials. The Fermi level is in the middle of HSE06's gap, and each method has its own lowest charge there. The elements have r²SCAN's structures and magnetic orders in each method, but for weak moments and moves worth under 0.05 eV, and any change that r²SCAN found in a larger supercell is added in each. Unless it's noted otherwise, the r²SCAN and rev-vdW-DF2 values are VASP's, shifted by our DFT code's difference from it on single points in r²SCAN. The HSE06 value comes from the same code and supercells as its levels, with no dispersion forces. The rev-vdW-DF2 value comes from single points in VASP on r²SCAN's structures and spins, at each charge within 0.5 eV of the lowest in r²SCAN. HSE06's and rev-vdW-DF2's formation energies haven't been checked against measurements."], "members": [{"member": "CdSe (P6_3mc)", "note": "HSE06's value rests on elemental V, and a hybrid is poorly suited to a metal with partly filled d bands.", "r²SCAN+rVV10": -0.12, "HSE06": -0.83, "rev-vdW-DF2": 0.29}, {"member": "CdTe (F-43m)", "note": "The charge in mid-gap is +1 in r²SCAN+rVV10, 0 in HSE06, +1 in rev-vdW-DF2. HSE06's value rests on elemental V, and a hybrid is poorly suited to a metal with partly filled d bands.", "r²SCAN+rVV10": 0.77, "HSE06": 0.01, "rev-vdW-DF2": 1.18}, {"member": "CdS (F-43m)", "note": "HSE06's value rests on elemental V, and a hybrid is poorly suited to a metal with partly filled d bands.", "r²SCAN": -0.69, "HSE06": -1.36, "rev-vdW-DF2": -0.17}, {"member": "CdS (P6_3mc)", "note": "HSE06's value rests on elemental V, and a hybrid is poorly suited to a metal with partly filled d bands.", "r²SCAN+rVV10": -0.57, "HSE06": -1.32, "rev-vdW-DF2": -0.13}, {"member": "Mg3CdTe4 (P-43m)", "note": "The charge in mid-gap is 0 in r²SCAN+rVV10, 0 in HSE06, +1 in rev-vdW-DF2. HSE06's value rests on elemental V, and a hybrid is poorly suited to a metal with partly filled d bands.", "r²SCAN+rVV10": 0.94, "HSE06": 0.04, "rev-vdW-DF2": 1.56}], "agreement": {"margin": 0.1, "all methods": {"on_each_member's_sign": {"agree": 2, "disagree": 1, "too_close_to_tell": 2}, "on_each_pair's_order": {"agree": 8, "disagree": 0, "too_close_to_tell": 2}}, "rev-vdW-DF2 against HSE06": {"on_each_member's_sign": {"agree": 2, "disagree": 1, "too_close_to_tell": 2}, "on_each_pair's_order": {"agree": 8, "disagree": 0, "too_close_to_tell": 2}, "mean_difference": 1.24, "mean_absolute_difference_as_percent_of_the_mean_size": 173.9, "mean_absolute_difference_in_changes_between_members_as_percent_of_their_mean_size": 19.9}, "r²SCAN+rVV10 against HSE06": {"on_each_member's_sign": {"agree": 2, "disagree": 0, "too_close_to_tell": 2}, "on_each_pair's_order": {"agree": 5, "disagree": 0, "too_close_to_tell": 1}, "mean_difference": 0.78, "mean_absolute_difference_as_percent_of_the_mean_size": 141.8, "mean_absolute_difference_in_changes_between_members_as_percent_of_their_mean_size": 11.8}}}]}